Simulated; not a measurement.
{"formula": "Hf3Pd12Zn", "space_group": "P4/mmm", "property": "orbital make-up of the electronic states", "method": {"name": "r²SCAN, with Löwdin's projections of the states", "program": "our DFT code", "known_error": "In our tests on 61 crystals, our DFT code and VASP agreed within 0.05 eV on a centre and 1 point on a share nine times in ten, but another choice of orbitals often changes a share by 10 to 60% of itself, and typically moves a centre by 0.1 eV, or by 0.3 for an early metal's d and 0.7 for a metal's p."}, "notes": ["Our DFT code projects the states on free atoms' orbitals, made orthogonal by Löwdin's method, and our own script averages over energy, so counts and shares are approximate.", "A shell's centre is the mean energy of the middle 80% of its filled states, over all its element's atoms, and its marks are the means around their 10% and 90% points. Its count includes its share of the bonds, so a formally empty shell has one too.", "In our tests against measurement (in arXiv:1505.05245 and arXiv:2007.11150), r²SCAN put the d states of Zn and Cd 1.6 to 3.2 eV too high.", "Energies are from the Fermi level, and states are counted down to −12 eV, or −17 for Hf 5d and Zn 3d. A shell may have gaps between its marks, so its centre is a mean and needn't be a level. Weight in a distant band can pull a mark far out, and the centre too.", "Densities of states are of both spins, and are converged to about 5%, except beside narrow peaks and in dips. Those at the Fermi level are averaged over about 0.1 eV, so beside a steep edge they take in its tail.", "The rest of the states lies in shells that aren't named, such as most elements' outer s, or in no orbital, as between the atoms. Most metals' empty p shells aren't projected on, so their neighbours' counts and shares take in part of that weight.", "These states are calculated without spin–orbit coupling, which would split Hf 5d."], "structure": {"cell": {"a": 3.968, "c": 15.75}, "sites": [["Hf", "1a", 0, 0, 0], ["Hf", "2g", 0, 0, 0.2579], ["Pd", "1c", 0.5, 0.5, 0], ["Pd", "1d", 0.5, 0.5, 0.5], ["Pd", "2h", 0.5, 0.5, 0.2513], ["Pd", "4i", 0, 0.5, 0.1257], ["Pd", "4i", 0, 0.5, 0.3775], ["Zn", "1b", 0, 0, 0.5]], "relaxed_in": "r²SCAN", "starting_structure": "a guess, made by putting other elements into another crystal's structure, and relaxing or resizing it with learned potentials"}, "values": {"filled_shells": {"Hf 5d": {"electrons_per_atom": 2.7, "centre_eV": -3.22, "lower_mark_eV": -5.2, "upper_mark_eV": -0.8}, "Pd 4d": {"electrons_per_atom": 9.3, "centre_eV": -3.0, "lower_mark_eV": -4.9, "upper_mark_eV": -1.1}, "Zn 3d": {"electrons_per_atom": 10.0, "centre_eV": -6.81, "lower_mark_eV": -6.9, "upper_mark_eV": -6.3}}, "states_at_the_fermi_level_per_eV_per_atom": 0.36, "mean_states_per_eV_per_atom_in_ranges_from_the_fermi_level": {"−1.5 to 0 eV": 0.92, "−0.3 to 0 eV": 0.56, "0 to 0.3 eV": 0.18, "0 to 1.5 eV": 0.15}, "shares_at_the_fermi_level_percent": {"Pd 4d": 62, "Hf 5d": 14, "the rest": 24}, "states_at_the_fermi_level_per_eV_per_atom_of_its_element": {"Hf 5d": 0.27, "Pd 4d": 0.29, "Zn 3d": 0.017}}, "ground_state": {"method": "r²SCAN", "program": "our DFT code", "energy_above_hull_meV_per_atom": 0, "magnetic_order": "none"}, "notes_on_the_results": {"notes": ["Within 1.5 eV of the Fermi level the density of states, per eV and atom and averaged over about 0.1 eV, is highest (1.35) at the lower end of that range. Within 1.5 eV of the Fermi level it is lowest (0.062) at +0.80 eV."]}, "run_times": {"this_property": ["Our DFT code, r²SCAN single point with density of states (16 atoms, 243 k-points, 1,445-point k-mesh for the density of states): 25 s on 16 vCPUs (AMD EPYC)."]}}